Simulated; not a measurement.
{"formula": "LaHfNi10", "space_group": "Pmmm", "property": "Bader charges", "method": {"name": "r²SCAN, with Bader's analysis of the density", "program": "our DFT code", "known_error": "In our tests on over 100 crystals, our DFT code's and VASP's mean charges of an element differed by 0.01 e in the median, and by about 0.3 e at most, in perchlorates, where our DFT code's match a calculation with all the electrons."}, "notes": ["Sites are numbered by element in the order of the structure's list, and are given only where an element's atoms differ by 0.05 e or more.", "A Bader charge is not an oxidation state: in a salt it's usually smaller, and in an alloy it also counts how the atoms share the space.", "Our own script averages the atoms' charges, and gives any maximum of the density on a bond between two like atoms of a non-metal or metalloid to those atoms.", "Electrons between the atoms, as in an electride, count as an atom's unless the density has a maximum there.", "The values leave out spin–orbit coupling.", "The remaining notes are on the crystal's structure and ground state.", "r²SCAN can give a metal moments that are too large, or that the real one lacks, and can choose the wrong order."], "values": {"mean_charges_e": {"La": 1.43, "Hf": 1.81, "Ni": -0.32}, "charges_of_unlike_sites_e": {"Ni1": -0.28, "Ni2": -0.32, "Ni3": -0.36, "Ni4": -0.35, "Ni5": -0.31}, "mean_basin_volumes_Å3": {"La": 19.1, "Hf": 13.6, "Ni": 12.5}}, "structure": {"cell": {"a": 3.924, "b": 4.803, "c": 8.388}, "sites": [["La", "1a", 0, 0, 0], ["Hf", "1g", 0, 0.5, 0.5], ["Ni", "1d", 0.5, 0, 0.5], ["Ni", "1f", 0.5, 0.5, 0], ["Ni", "2q", 0, 0, 0.3436], ["Ni", "2r", 0, 0.5, 0.1827], ["Ni", "4v", 0.5, 0.2578, 0.2637]], "relaxed_in": "r²SCAN", "starting_structure": "a calculated one, made by putting other elements into a structure from the Materials Project or the Crystallography Open Database and relaxing it with the learned potential PET-OMat"}, "ground_state": {"method": "r²SCAN", "program": "our DFT code", "energy_above_hull_meV_per_atom": 38, "magnetic_order": "ferromagnetic"}, "run_times": {"this_property": ["Our DFT code, r²SCAN single point with Bader charges (12 atoms, 550 k-points, spin-polarised): 49 s on 16 vCPUs (AMD EPYC)."]}}